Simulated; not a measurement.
{"formula": "BaGeO3", "space_group": "C2/c", "property": "Seebeck coefficient against doping and temperature", "of": {"carriers": "holes"}, "method": {"name": "Boltzmann equation at a constant relaxation time, on HSE06's bands with spin–orbit coupling, as our own script fitted them to its levels and r²SCAN's", "program": "The DFT code and BoltzTraP2 26.3.1", "known_error": "In our only tests with gaps over 1 eV in r²SCAN, on three oxides and TiCoSb, whose gaps reach 2.2 eV, it fell short of all 14 measured coefficients, typically by a third. Our checks add no k-points between the lines that a note describes, so a value can occasionally be off by several times what they show, above all where many bands cross near an edge, as in a supercell."}, "notes": ["Each mass is that of one parabolic band with as many holes and the same conductivity or Seebeck coefficient.", "The values without an axis are for grains of all orientations side by side. In so low a symmetry the axes are the conductivity's principal ones, which are found anew at each doping and temperature.", "While one sign of carrier conducts, the coefficient depends on how the relaxation time changes with energy, and not on its length. The second set of values has scattering in proportion to the density of states, which in doped crystals missed measurements by more, nearly always falling short, and sometimes had the wrong sign.", "The highest power factor is sought among the dopings of 10¹⁷ to 10²¹ per cm³ that give the coefficient the carriers' own sign, and leave the Fermi level within 0.5 eV of the gap.", "Doping only moves the Fermi level in the static crystal's bands, which is crude at 10²¹ per cm³. Phonon drag and polarons are left out, and whether the crystal can be so doped or so heated isn't calculated.", "The remaining notes are on the crystal's structure and ground state.", "The gap in r²SCAN is typically 20 to 30% too narrow, by our tests."], "caution": "Some of these results are doubtful; see the notes after them.", "values": {"net_doping_per_cm3": [1e+18, 1e+19, 1e+20, 1e+21], "seebeck_coefficient_microvolt_per_K": {"300 K": [753, 555, 357, 161], "600 K": [816, 618, 420, 223], "900 K": [857, 658, 460, 262]}, "seebeck_coefficient_with_scattering_by_density_of_states_microvolt_per_K": {"300 K": [743, 545, 347, 153], "600 K": [798, 600, 401, 202], "900 K": [834, 636, 438, 239]}, "seebeck_coefficient_by_axis_microvolt_per_K": {"best conducting": {"300 K": [752, 554, 356, 164], "600 K": [null, null, null, null], "900 K": [null, null, null, null]}, "second": {"300 K": [740, 541, 342, 139], "600 K": [814, 616, 417, 216], "900 K": [852, 653, 455, 257]}, "third": {"300 K": [771, 573, 376, 182], "600 K": [793, 595, 396, 198], "900 K": [838, 640, 442, 245]}}, "conductivity_over_relaxation_time_1e18_per_ohm_m_s": {"300 K": [0.002, 0.02, 0.2, 1.8], "600 K": [null, null, null, null], "900 K": [null, null, null, null]}, "conductivity_over_relaxation_time_by_axis_1e18_per_ohm_m_s": {"best conducting": {"300 K": [0.0025, 0.025, 0.24, 2.1], "600 K": [null, null, null, null], "900 K": [null, null, null, null]}, "second": {"300 K": [0.002, 0.02, 0.2, 1.7], "600 K": [0.0011, 0.011, 0.11, 1.0], "900 K": [0.00076, 0.0076, 0.076, 0.71]}, "third": {"300 K": [0.0016, 0.016, 0.16, 1.4], "600 K": [0.0011, 0.011, 0.11, 0.96], "900 K": [0.00069, 0.0069, 0.069, 0.63]}}, "fermi_level_below_the_valence_band_top_eV": {"300 K": [-0.18, -0.12, -0.06, 0.01], "600 K": [-0.41, -0.29, -0.17, -0.04], "900 K": [-0.66, -0.48, -0.3, -0.12]}, "conductivity_mass_in_electron_masses": {"300 K": [14, 14, 14, 16], "600 K": [null, null, null, null], "900 K": [null, null, null, null]}, "seebeck_mass_in_electron_masses": {"300 K": [7.5, 7.5, 7.4, 6.8], "600 K": [6.1, 6.1, 6.1, 5.8], "900 K": [5.5, 5.5, 5.5, 5.4]}, "highest_power_factor_over_relaxation_time_1e10_W_per_m_K2_s": {"300 K": 4.7, "600 K": null, "900 K": null}, "doping_at_that_power_factor_per_cm3": {"300 K": 7e+20, "600 K": null, "900 K": null}, "seebeck_coefficient_at_that_power_factor_microvolt_per_K": {"300 K": 186, "600 K": null, "900 K": null}, "gap_of_these_bands_eV": 5.41}, "structure": {"cell": {"a": 13.221, "b": 7.651, "c": 11.681, "beta": 111.69}, "sites": [["Ba", "4c", 0.25, 0.25, 0], ["Ba", "8f", 0.0869, 0.2404, 0.4993], ["Ge", "4e", 0, 0.8319, 0.25], ["Ge", "8f", 0.1243, 0.4577, 0.2468], ["O", "4e", 0, 0.3635, 0.25], ["O", "8f", 0.0479, 0.069, 0.8919], ["O", "8f", 0.1093, 0.3078, 0.7484], ["O", "8f", 0.1253, 0.409, 0.1037], ["O", "8f", 0.2212, 0.4085, 0.3885]], "relaxed_in": "r²SCAN", "starting_structure": "a calculated one from the Alexandria database"}, "ground_state": {"method": "r²SCAN", "program": "dft", "energy_above_hull_meV_per_atom": 0, "magnetic_order": "none"}, "notes_on_the_results": {"notes": ["The holes are so heavy that they may hop rather than move in bands, which the calculation assumes.", "The bands are r²SCAN's, corrected by a fit to HSE06's own levels at 36 k-points. Near the edges the fit misses a point that is left out of it by about 2 meV, on average.", "The bands have a gap of 5.41 eV, against a gap of 4.29 eV in r²SCAN with spin–orbit coupling.", "Within 0.3 eV of their top, the valence bands have maxima at the zone-boundary point k = (0.5, 0.5, 0) (2 valleys), at the zone-boundary point k = (0, 0, 0.5) (one valley, 0.05 eV lower), at Γ (one valley, 0.09 eV lower), at the zone-boundary point k = (1, 0, 0) (one valley, 0.11 eV lower) and further off at other points. Here k is in the reciprocal axes of the conventional cell. Valleys with a barrier of under 15 meV between them count as one. Where two bands cross, the interpolation can make the crossing look like a valley.", "The sums count the calculated bands' states within 1.2 eV of the band edges, with BoltzTraP2's limit on the Fermi function's argument (fd._FD_XMAX) set to 60. For the second set, our script finds the mean squared velocity at each energy in bins of 0.005 meV, on up to eight randomly shifted k-meshes.", "BoltzTraP2 interpolated the bands from 299 k-points that symmetry leaves distinct, and misses further points near the edges by about 2 meV. The crystal's lattice planes lie up to 10.9 Å apart, so each k-point near a band edge was put on a line of 12 across the zone, at right angles to those planes. As a check, the sums were repeated with lines of half as many, and with a Fourier series that is smoother from one line to the next, each time with other random shifts. That changes the given tables of Seebeck coefficients and conductivities by 5% or less, with a coefficient's size taken as at least 86 μV/K and at most 500. Any that it changes by over 5%, or doesn't give, is null, as is an axis's coefficient wherever its conductivity is. So is any mass or power factor that rests on one, or itself changes by over 10%, or whose best doping isn't settled."]}, "run_times": {"this_property": ["r²SCAN+SOC single point with band energies, 5 runs (30 atoms, 18 k-points): from 23 s (bands at 6 k-points) to 52 s (bands at 39 k-points) on 16 vCPUs (AMD EPYC), summing to 3.2 min.", "Gaussian-process model of a hybrid's correction to the bands, 3 runs: 1 to 2 s each on 4 vCPUs (AMD EPYC), summing to 4 s.", "HSE06+SOC single point with band energies, 5 runs (30 atoms, 15 k-points, bands at 6 k-points, light settings): 96 s to 4.9 min each on 32 vCPUs, summing to 15 min.", "r²SCAN+SOC single point with band energies, 4 runs (30 atoms, 18 k-points): from 64 s (bands at 49 k-points) to 4.8 min (bands at 50 k-points) on 16 vCPUs (Intel Xeon), summing to 12 min.", "BoltzTraP2, band interpolation and Boltzmann transport, 3 runs (30 atoms, 28 bands): from 18 s (218 irreducible k-points) to 29 s (299 irreducible k-points) on 4 vCPUs (AMD EPYC), summing to 69 s.", "BoltzTraP2, band interpolation and search for valleys (30 atoms, 28 bands, 108 irreducible k-points): 2 s on 4 vCPUs (AMD EPYC).", "Together these used 12 vCPU-hours."]}}